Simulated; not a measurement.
{"formula": "VPdAu6", "space_group": "P4/mmm", "property": "Bader charges", "method": {"name": "r²SCAN, with Bader's analysis of the density", "program": "our DFT code", "known_error": "In our tests on over 100 crystals, our DFT code's and VASP's mean charges of an element differed by 0.01 e in the median, and by about 0.3 e at most, in perchlorates, where our DFT code's match a calculation with all the electrons."}, "notes": ["Sites are numbered by element in the order of the structure's list, and are given only where an element's atoms differ by 0.05 e or more.", "A Bader charge is not an oxidation state: in a salt it's usually smaller, and in an alloy it also counts how the atoms share the space.", "Our own script averages the atoms' charges, and gives any maximum of the density on a bond between two like atoms of a non-metal or metalloid to those atoms.", "Electrons between the atoms, as in an electride, count as an atom's unless the density has a maximum there.", "The values leave out spin–orbit coupling.", "The remaining notes are on the crystal's structure and ground state.", "r²SCAN can give a metal moments that are too large, or that the real one lacks, and can choose the wrong order."], "caution": "The crystal's structure or ground state is in some doubt; see the notes after the results.", "structure": {"cell": {"a": 5.898, "c": 3.902}, "sites": [["V", "1a", 0, 0, 0], ["Pd", "1c", 0.5, 0.5, 0], ["Au", "2f", 0, 0.5, 0], ["Au", "4k", 0.2462, 0.2462, 0.5]], "relaxed_in": "r²SCAN", "starting_structure": "a calculated one from the Alexandria database"}, "values": {"mean_charges_e": {"V": 1.26, "Pd": 0.04, "Au": -0.22}, "charges_of_unlike_sites_e": {"Au1": -0.17, "Au2": -0.24}, "mean_basin_volumes_Å3": {"V": 10.7, "Pd": 15.8, "Au": 18.2}}, "ground_state": {"method": "r²SCAN", "program": "our DFT code", "energy_above_hull_meV_per_atom": 58, "magnetic_order": "antiferromagnetic"}, "notes_on_the_results": {"notes": ["The remaining notes are on the crystal's structure and ground state.", "In its magnetic order, a distortion strains the crystal by up to 0.6%, which is averaged out in the structure that is given."]}, "run_times": {"this_property": ["Our DFT code, r²SCAN single point with Bader charges (16 atoms, 360 k-points, spin-polarised): 55 s on 16 vCPUs (AMD EPYC)."]}}